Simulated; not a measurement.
{"formula": "BaZn(CN2)2", "space_group": "Pbca", "property": "infrared spectrum", "method": {"name": "r²SCAN, from the harmonic vibrations at Γ and the Born charges", "program": "dft", "known_error": "In our tests of r²SCAN on 200 measured infrared and Raman lines of 41 crystals, half of the frequencies were within 1.6% and nine in ten within 7%, soft ones worst, but no intensity was compared with a measurement."}, "notes": ["By symmetry, the optical modes are 24Ag + 24B1g + 24B2g + 24B3g, seen in Raman spectra alone; 23B1u + 23B2u + 23B3u, seen in infrared spectra alone; and 24Au, seen in neither.", "Only a few kinds of bond are examined in naming a mode's motion, so it may also stretch others.", "The lines are at their harmonic, transverse frequencies. Stability away from Γ wasn't calculated. Intensities are areas, averaged over directions and for a mole of the formula as it's written. A relative one has the largest as 100, and is null where symmetry forbids the line. Brackets give the direction of the field that is absorbed. Only the main shares of the kinetic energy are given.", "The remaining notes are on the crystal's structure and ground state.", "The gap in r²SCAN is typically 20 to 30% too narrow, by our tests."], "structure": {"cell": {"a": 6.882, "b": 11.915, "c": 11.934}, "sites": [["Ba", "8c", 0.0385, 0.1599, 0.1283], ["Zn", "8c", 0.2217, 0.5816, 0.8753], ["C", "8c", 0.0209, 0.1122, 0.4245], ["C", "8c", 0.0967, 0.6329, 0.6699], ["N", "8c", 0.0086, 0.5809, 0.5973], ["N", "8c", 0.0917, 0.6523, 0.0068], ["N", "8c", 0.132, 0.0763, 0.3519], ["N", "8c", 0.1861, 0.6841, 0.7428]], "relaxed_in": "r²SCAN", "starting_structure": "a measured one from the Crystallography Open Database"}, "values": {"infrared_active_lines": 69, "strongest_line_cm-1": 2042, "its_intensity_km_per_mol": 3493, "total_intensity_km_per_mol": 7980, "highest_polar_longitudinal_frequency_cm-1": 2145, "lines": [{"frequency_cm-1": 51, "symmetry": "Ag", "relative_intensity": null, "raman_active": true, "kinetic_energy": "Ba 60%, Zn 21%"}, {"frequency_cm-1": 58, "symmetry": "B1u (∥ c)", "relative_intensity": 0, "raman_active": false, "kinetic_energy": "Ba 64%, Zn 19%"}, {"frequency_cm-1": 58, "symmetry": "B2u (∥ b)", "relative_intensity": 0, "raman_active": false, "kinetic_energy": "Ba 45%, Zn 30%, N 18%"}, {"frequency_cm-1": 60, "symmetry": "B2g", "relative_intensity": null, "raman_active": true, "kinetic_energy": "Ba 71%"}, {"frequency_cm-1": 63, "symmetry": "Au", "relative_intensity": null, "raman_active": false, "kinetic_energy": "Ba 62%, Zn 19%"}, {"frequency_cm-1": 64, "symmetry": "B1g", "relative_intensity": null, "raman_active": true, "kinetic_energy": "Ba 76%"}, {"frequency_cm-1": 65, "symmetry": "Ag", "relative_intensity": null, "raman_active": true, "kinetic_energy": "Ba 82%"}, {"frequency_cm-1": 65, "symmetry": "Au", "relative_intensity": null, "raman_active": false, "kinetic_energy": "Ba 55%, Zn 25%"}, {"frequency_cm-1": 72, "symmetry": "B3u (∥ a)", "relative_intensity": 0, "raman_active": false, "kinetic_energy": "Zn 36%, Ba 34%, N 21%"}, {"frequency_cm-1": 73, "symmetry": "B2u (∥ b)", "relative_intensity": 0, "raman_active": false, "kinetic_energy": "Ba 38%, Zn 33%, N 21%"}, {"frequency_cm-1": 73, "symmetry": "B3g", "relative_intensity": null, "raman_active": true, "kinetic_energy": "Ba 58%, Zn 29%"}, {"frequency_cm-1": 78, "symmetry": "B1g", "relative_intensity": null, "raman_active": true, "kinetic_energy": "Ba 51%, Zn 34%"}, {"frequency_cm-1": 78, "symmetry": "Au", "relative_intensity": null, "raman_active": false, "kinetic_energy": "Zn 49%, Ba 23%, N 20%"}, {"frequency_cm-1": 81, "symmetry": "B1u (∥ c)", "relative_intensity": 0, "raman_active": false, "kinetic_energy": "Zn 42%, Ba 29%, N 21%"}, {"frequency_cm-1": 82, "symmetry": "B3g", "relative_intensity": null, "raman_active": true, "kinetic_energy": "Ba 94%"}, {"frequency_cm-1": 82, "symmetry": "B2g", "relative_intensity": null, "raman_active": true, "kinetic_energy": "Ba 72%, Zn 21%"}, {"frequency_cm-1": 83, "symmetry": "Au", "relative_intensity": null, "raman_active": false, "kinetic_energy": "Ba 75%"}, {"frequency_cm-1": 85, "symmetry": "Ag", "relative_intensity": null, "raman_active": true, "kinetic_energy": "Ba 62%, Zn 26%"}, {"frequency_cm-1": 86, "symmetry": "B2g", "relative_intensity": null, "raman_active": true, "kinetic_energy": "Ba 78%"}, {"frequency_cm-1": 87, "symmetry": "B3u (∥ a)", "relative_intensity": 0, "raman_active": false, "kinetic_energy": "Ba 87%"}, {"frequency_cm-1": 87, "symmetry": "B3g", "relative_intensity": null, "raman_active": true, "kinetic_energy": "Ba 72%, Zn 20%"}, {"frequency_cm-1": 98, "symmetry": "B1u (∥ c)", "relative_intensity": 0, "raman_active": false, "kinetic_energy": "Ba 73%, Zn 17%"}, {"frequency_cm-1": 99, "symmetry": "B2u (∥ b)", "relative_intensity": 0, "raman_active": false, "kinetic_energy": "Ba 94%"}, {"frequency_cm-1": 99, "symmetry": "B1g", "relative_intensity": null, "raman_active": true, "kinetic_energy": "Zn 43%, Ba 34%, N 17%"}, {"frequency_cm-1": 101, "symmetry": "B3u (∥ a)", "relative_intensity": 0, "raman_active": false, "kinetic_energy": "Ba 68%, Zn 18%"}, {"frequency_cm-1": 107, "symmetry": "Ag", "relative_intensity": null, "raman_active": true, "kinetic_energy": "Ba 45%, Zn 35%"}, {"frequency_cm-1": 113, "symmetry": "B2g", "relative_intensity": null, "raman_active": true, "kinetic_energy": "Zn 48%, Ba 27%, N 22%"}, {"frequency_cm-1": 114, "symmetry": "B3u (∥ a)", "relative_intensity": 0, "raman_active": false, "kinetic_energy": "Ba 40%, Zn 36%, N 19%"}, {"frequency_cm-1": 114, "symmetry": "B2u (∥ b)", "relative_intensity": 0, "raman_active": false, "kinetic_energy": "Zn 53%, N 21%, Ba 19%"}, {"frequency_cm-1": 114, "symmetry": "B1u (∥ c)", "relative_intensity": 0, "raman_active": false, "kinetic_energy": "Zn 36%, Ba 30%, N 26%"}, {"frequency_cm-1": 115, "symmetry": "B1g", "relative_intensity": null, "raman_active": true, "kinetic_energy": "Ba 70%, Zn 18%"}, {"frequency_cm-1": 118, "symmetry": "B3g", "relative_intensity": null, "raman_active": true, "kinetic_energy": "Zn 58%, Ba 19%, N 19%"}, {"frequency_cm-1": 119, "symmetry": "B3g", "relative_intensity": null, "raman_active": true, "kinetic_energy": "Ba 33%, Zn 29%, N 29%"}, {"frequency_cm-1": 119, "symmetry": "Au", "relative_intensity": null, "raman_active": false, "kinetic_energy": "Zn 40%, Ba 30%, N 23%"}, {"frequency_cm-1": 119, "symmetry": "B2g", "relative_intensity": null, "raman_active": true, "kinetic_energy": "Zn 50%, Ba 23%, N 21%"}, {"frequency_cm-1": 122, "symmetry": "B3u (∥ a)", "relative_intensity": 0, "raman_active": false, "kinetic_energy": "Zn 61%, N 22%"}, {"frequency_cm-1": 124, "symmetry": "Ag", "relative_intensity": null, "raman_active": true, "kinetic_energy": "Zn 60%, N 29%"}, {"frequency_cm-1": 128, "symmetry": "B1g", "relative_intensity": null, "raman_active": true, "kinetic_energy": "Ba 46%, Zn 38%"}, {"frequency_cm-1": 129, "symmetry": "B1u (∥ c)", "relative_intensity": 0, "raman_active": false, "kinetic_energy": "Ba 42%, Zn 36%, N 16%"}, {"frequency_cm-1": 131, "symmetry": "Au", "relative_intensity": null, "raman_active": false, "kinetic_energy": "Ba 40%, Zn 34%, N 18%"}, {"frequency_cm-1": 132, "symmetry": "Ag", "relative_intensity": null, "raman_active": true, "kinetic_energy": "Zn 44%, Ba 31%, N 18%"}, {"frequency_cm-1": 134, "symmetry": "B1g", "relative_intensity": null, "raman_active": true, "kinetic_energy": "Zn 59%, N 26%"}, {"frequency_cm-1": 137, "symmetry": "B2u (∥ b)", "relative_intensity": 2, "raman_active": false, "kinetic_energy": "Ba 44%, Zn 32%, N 17%"}, {"frequency_cm-1": 139, "symmetry": "B3g", "relative_intensity": null, "raman_active": true, "kinetic_energy": "Zn 64%, N 21%"}, {"frequency_cm-1": 144, "symmetry": "B2g", "relative_intensity": null, "raman_active": true, "kinetic_energy": "Zn 65%, N 19%"}, {"frequency_cm-1": 148, "symmetry": "Ag", "relative_intensity": null, "raman_active": true, "kinetic_energy": "N 73%, C 18%", "motion": "shifts CN₂ groups"}, {"frequency_cm-1": 152, "symmetry": "B3g", "relative_intensity": null, "raman_active": true, "kinetic_energy": "N 58%, C 17%, Zn 16%", "motion": "shifts CN₂ groups"}, {"frequency_cm-1": 156, "symmetry": "B1g", "relative_intensity": null, "raman_active": true, "kinetic_energy": "N 71%, C 22%", "motion": "shifts CN₂ groups"}, {"frequency_cm-1": 158, "symmetry": "B2g", "relative_intensity": null, "raman_active": true, "kinetic_energy": "N 63%, C 22%", "motion": "shifts CN₂ groups"}, {"frequency_cm-1": 159, "symmetry": "B1u (∥ c)", "relative_intensity": 0, "raman_active": false, "kinetic_energy": "N 70%, C 15%"}, {"frequency_cm-1": 163, "symmetry": "B2u (∥ b)", "relative_intensity": 0, "raman_active": false, "kinetic_energy": "N 85%", "motion": "turns CN₂ groups"}, {"frequency_cm-1": 164, "symmetry": "Ag", "relative_intensity": null, "raman_active": true, "kinetic_energy": "N 66%, C 22%", "motion": "shifts CN₂ groups"}, {"frequency_cm-1": 166, "symmetry": "B2g", "relative_intensity": null, "raman_active": true, "kinetic_energy": "N 70%, C 20%", "motion": "shifts CN₂ groups"}, {"frequency_cm-1": 168, "symmetry": "Au", "relative_intensity": null, "raman_active": false, "kinetic_energy": "N 73%, C 18%", "motion": "shifts CN₂ groups"}, {"frequency_cm-1": 170, "symmetry": "B1g", "relative_intensity": null, "raman_active": true, "kinetic_energy": "N 71%, C 22%", "motion": "shifts CN₂ groups"}, {"frequency_cm-1": 175, "symmetry": "B3u (∥ a)", "relative_intensity": 2, "raman_active": false, "kinetic_energy": "N 72%"}, {"frequency_cm-1": 179, "symmetry": "B3g", "relative_intensity": null, "raman_active": true, "kinetic_energy": "N 71%, C 23%", "motion": "shifts CN₂ groups"}, {"frequency_cm-1": 180, "symmetry": "B3u (∥ a)", "relative_intensity": 0, "raman_active": false, "kinetic_energy": "N 76%, C 17%"}, {"frequency_cm-1": 180, "symmetry": "B2u (∥ b)", "relative_intensity": 0, "raman_active": false, "kinetic_energy": "N 63%, C 23%", "motion": "shifts CN₂ groups"}, {"frequency_cm-1": 183, "symmetry": "B1u (∥ c)", "relative_intensity": 0, "raman_active": false, "kinetic_energy": "N 69%, C 19%", "motion": "shifts CN₂ groups"}, {"frequency_cm-1": 185, "symmetry": "Au", "relative_intensity": null, "raman_active": false, "kinetic_energy": "N 82%"}, {"frequency_cm-1": 190, "symmetry": "Au", "relative_intensity": null, "raman_active": false, "kinetic_energy": "N 64%, C 19%, Zn 15%", "motion": "shifts CN₂ groups"}, {"frequency_cm-1": 192, "symmetry": "B3u (∥ a)", "relative_intensity": 2, "raman_active": false, "kinetic_energy": "N 72%, C 19%", "motion": "shifts CN₂ groups"}, {"frequency_cm-1": 194, "symmetry": "B2u (∥ b)", "relative_intensity": 2, "raman_active": false, "kinetic_energy": "N 65%, C 19%", "motion": "shifts CN₂ groups"}, {"frequency_cm-1": 198, "symmetry": "Ag", "relative_intensity": null, "raman_active": true, "kinetic_energy": "N 68%, C 18%", "motion": "shifts CN₂ groups"}, {"frequency_cm-1": 199, "symmetry": "B1g", "relative_intensity": null, "raman_active": true, "kinetic_energy": "N 79%", "motion": "turns CN₂ groups"}, {"frequency_cm-1": 200, "symmetry": "B3g", "relative_intensity": null, "raman_active": true, "kinetic_energy": "N 81%", "motion": "turns CN₂ groups"}, {"frequency_cm-1": 202, "symmetry": "B2g", "relative_intensity": null, "raman_active": true, "kinetic_energy": "N 83%"}, {"frequency_cm-1": 207, "symmetry": "B1u (∥ c)", "relative_intensity": 3, "raman_active": false, "kinetic_energy": "N 71%, C 16%"}, {"frequency_cm-1": 208, "symmetry": "Ag", "relative_intensity": null, "raman_active": true, "kinetic_energy": "N 85%", "motion": "turns CN₂ groups"}, {"frequency_cm-1": 209, "symmetry": "B3u (∥ a)", "relative_intensity": 0, "raman_active": false, "kinetic_energy": "N 74%, C 19%", "motion": "shifts CN₂ groups"}, {"frequency_cm-1": 211, "symmetry": "B2u (∥ b)", "relative_intensity": 0, "raman_active": false, "kinetic_energy": "N 73%, C 16%", "motion": "shifts CN₂ groups"}, {"frequency_cm-1": 213, "symmetry": "B2g", "relative_intensity": null, "raman_active": true, "kinetic_energy": "N 76%, C 17%", "motion": "shifts CN₂ groups"}, {"frequency_cm-1": 214, "symmetry": "B1u (∥ c)", "relative_intensity": 2, "raman_active": false, "kinetic_energy": "N 65%, Zn 18%, C 16%", "motion": "shifts CN₂ groups"}, {"frequency_cm-1": 214, "symmetry": "B1g", "relative_intensity": null, "raman_active": true, "kinetic_energy": "N 75%, C 15%"}, {"frequency_cm-1": 218, "symmetry": "Au", "relative_intensity": null, "raman_active": false, "kinetic_energy": "N 64%, Zn 19%, C 17%", "motion": "shifts CN₂ groups"}, {"frequency_cm-1": 220, "symmetry": "Ag", "relative_intensity": null, "raman_active": true, "kinetic_energy": "N 81%, C 15%"}, {"frequency_cm-1": 221, "symmetry": "B3g", "relative_intensity": null, "raman_active": true, "kinetic_energy": "N 78%, C 18%", "motion": "shifts CN₂ groups"}, {"frequency_cm-1": 229, "symmetry": "B1g", "relative_intensity": null, "raman_active": true, "kinetic_energy": "N 73%"}, {"frequency_cm-1": 229, "symmetry": "Au", "relative_intensity": null, "raman_active": false, "kinetic_energy": "N 79%"}, {"frequency_cm-1": 230, "symmetry": "B3u (∥ a)", "relative_intensity": 2, "raman_active": false, "kinetic_energy": "N 76%"}, {"frequency_cm-1": 231, "symmetry": "B2u (∥ b)", "relative_intensity": 2, "raman_active": false, "kinetic_energy": "N 66%, Zn 22%"}, {"frequency_cm-1": 233, "symmetry": "B1u (∥ c)", "relative_intensity": 1, "raman_active": false, "kinetic_energy": "N 76%"}, {"frequency_cm-1": 238, "symmetry": "B2g", "relative_intensity": null, "raman_active": true, "kinetic_energy": "N 71%, C 17%", "motion": "shifts CN₂ groups"}, {"frequency_cm-1": 242, "symmetry": "B3g", "relative_intensity": null, "raman_active": true, "kinetic_energy": "N 83%"}, {"frequency_cm-1": 246, "symmetry": "Ag", "relative_intensity": null, "raman_active": true, "kinetic_energy": "N 63%, Zn 19%, C 18%", "motion": "shifts CN₂ groups"}, {"frequency_cm-1": 249, "symmetry": "B3u (∥ a)", "relative_intensity": 0, "raman_active": false, "kinetic_energy": "N 66%, Zn 17%"}, {"frequency_cm-1": 255, "symmetry": "B3g", "relative_intensity": null, "raman_active": true, "kinetic_energy": "N 76%, C 17%"}, {"frequency_cm-1": 263, "symmetry": "B1g", "relative_intensity": null, "raman_active": true, "kinetic_energy": "N 70%, C 23%", "motion": "shifts CN₂ groups"}, {"frequency_cm-1": 271, "symmetry": "B1u (∥ c)", "relative_intensity": 2, "raman_active": false, "kinetic_energy": "N 75%"}, {"frequency_cm-1": 272, "symmetry": "B2u (∥ b)", "relative_intensity": 0, "raman_active": false, "kinetic_energy": "N 75%, C 18%", "motion": "shifts CN₂ groups"}, {"frequency_cm-1": 272, "symmetry": "Au", "relative_intensity": null, "raman_active": false, "kinetic_energy": "N 80%, C 18%", "motion": "shifts CN₂ groups"}, {"frequency_cm-1": 278, "symmetry": "B2g", "relative_intensity": null, "raman_active": true, "kinetic_energy": "N 85%", "motion": "turns CN₂ groups"}, {"frequency_cm-1": 312, "symmetry": "Au", "relative_intensity": null, "raman_active": false, "kinetic_energy": "N 37%, Zn 34%, C 29%", "motion": "shifts CN₂ groups"}, {"frequency_cm-1": 314, "symmetry": "B1u (∥ c)", "relative_intensity": 1, "raman_active": false, "kinetic_energy": "N 48%, C 30%, Zn 23%", "motion": "shifts CN₂ groups"}, {"frequency_cm-1": 318, "symmetry": "B2u (∥ b)", "relative_intensity": 2, "raman_active": false, "kinetic_energy": "N 41%, C 31%, Zn 28%", "motion": "shifts CN₂ groups"}, {"frequency_cm-1": 330, "symmetry": "B3u (∥ a)", "relative_intensity": 0, "raman_active": false, "kinetic_energy": "N 45%, C 28%, Zn 28%", "motion": "shifts CN₂ groups"}, {"frequency_cm-1": 338, "symmetry": "B3g", "relative_intensity": null, "raman_active": true, "kinetic_energy": "N 53%, C 36%", "motion": "shifts CN₂ groups"}, {"frequency_cm-1": 340, "symmetry": "B2g", "relative_intensity": null, "raman_active": true, "kinetic_energy": "N 55%, C 34%", "motion": "shifts CN₂ groups"}, {"frequency_cm-1": 345, "symmetry": "Ag", "relative_intensity": null, "raman_active": true, "kinetic_energy": "N 53%, C 34%", "motion": "shifts CN₂ groups"}, {"frequency_cm-1": 351, "symmetry": "B1g", "relative_intensity": null, "raman_active": true, "kinetic_energy": "N 51%, C 35%", "motion": "shifts CN₂ groups"}, {"frequency_cm-1": 351, "symmetry": "B1u (∥ c)", "relative_intensity": 0, "raman_active": false, "kinetic_energy": "N 61%, Zn 20%, C 19%", "motion": "stretches Zn–N"}, {"frequency_cm-1": 351, "symmetry": "Au", "relative_intensity": null, "raman_active": false, "kinetic_energy": "N 61%, Zn 21%, C 18%", "motion": "stretches Zn–N"}, {"frequency_cm-1": 361, "symmetry": "B2g", "relative_intensity": null, "raman_active": true, "kinetic_energy": "N 58%, Zn 23%, C 18%", "motion": "stretches Zn–N"}, {"frequency_cm-1": 361, "symmetry": "B3g", "relative_intensity": null, "raman_active": true, "kinetic_energy": "N 55%, Zn 24%, C 21%", "motion": "stretches Zn–N"}, {"frequency_cm-1": 369, "symmetry": "B1g", "relative_intensity": null, "raman_active": true, "kinetic_energy": "N 67%, Zn 18%", "motion": "stretches Zn–N"}, {"frequency_cm-1": 369, "symmetry": "Ag", "relative_intensity": null, "raman_active": true, "kinetic_energy": "N 68%, Zn 18%", "motion": "stretches Zn–N"}, {"frequency_cm-1": 371, "symmetry": "B3u (∥ a)", "relative_intensity": 2, "raman_active": false, "kinetic_energy": "N 69%, Zn 16%", "motion": "stretches Zn–N"}, {"frequency_cm-1": 371, "symmetry": "B2u (∥ b)", "relative_intensity": 0, "raman_active": false, "kinetic_energy": "N 70%, Zn 15%", "motion": "stretches Zn–N"}, {"frequency_cm-1": 383, "symmetry": "B2u (∥ b)", "relative_intensity": 0, "raman_active": false, "kinetic_energy": "N 70%, C 16%", "motion": "stretches Zn–N"}, {"frequency_cm-1": 384, "symmetry": "B3u (∥ a)", "relative_intensity": 0, "raman_active": false, "kinetic_energy": "N 65%, C 23%", "motion": "stretches Zn–N"}, {"frequency_cm-1": 390, "symmetry": "Ag", "relative_intensity": null, "raman_active": true, "kinetic_energy": "N 73%, C 17%", "motion": "stretches Zn–N"}, {"frequency_cm-1": 393, "symmetry": "B1g", "relative_intensity": null, "raman_active": true, "kinetic_energy": "N 71%, C 21%", "motion": "stretches Zn–N"}, {"frequency_cm-1": 396, "symmetry": "B1u (∥ c)", "relative_intensity": 1, "raman_active": false, "kinetic_energy": "N 70%, Zn 16%", "motion": "stretches Zn–N"}, {"frequency_cm-1": 396, "symmetry": "Au", "relative_intensity": null, "raman_active": false, "kinetic_energy": "N 69%, Zn 16%, C 15%", "motion": "stretches Zn–N"}, {"frequency_cm-1": 396, "symmetry": "B2g", "relative_intensity": null, "raman_active": true, "kinetic_energy": "N 77%", "motion": "turns CN₂ groups"}, {"frequency_cm-1": 398, "symmetry": "B3g", "relative_intensity": null, "raman_active": true, "kinetic_energy": "N 76%, Zn 15%", "motion": "turns CN₂ groups"}, {"frequency_cm-1": 399, "symmetry": "Ag", "relative_intensity": null, "raman_active": true, "kinetic_energy": "N 77%", "motion": "turns CN₂ groups"}, {"frequency_cm-1": 399, "symmetry": "B1g", "relative_intensity": null, "raman_active": true, "kinetic_energy": "N 77%, Zn 16%", "motion": "turns CN₂ groups"}, {"frequency_cm-1": 414, "symmetry": "B2g", "relative_intensity": null, "raman_active": true, "kinetic_energy": "N 72%, C 19%", "motion": "stretches Zn–N"}, {"frequency_cm-1": 415, "symmetry": "B3g", "relative_intensity": null, "raman_active": true, "kinetic_energy": "N 72%, C 19%", "motion": "stretches Zn–N"}, {"frequency_cm-1": 436, "symmetry": "B1u (∥ c)", "relative_intensity": 0, "raman_active": false, "kinetic_energy": "N 88%", "motion": "turns CN₂ groups"}, {"frequency_cm-1": 436, "symmetry": "Au", "relative_intensity": null, "raman_active": false, "kinetic_energy": "N 89%", "motion": "turns CN₂ groups"}, {"frequency_cm-1": 437, "symmetry": "B3u (∥ a)", "relative_intensity": 0, "raman_active": false, "kinetic_energy": "N 84%", "motion": "turns CN₂ groups"}, {"frequency_cm-1": 439, "symmetry": "B2u (∥ b)", "relative_intensity": 0, "raman_active": false, "kinetic_energy": "N 88%", "motion": "turns CN₂ groups"}, {"frequency_cm-1": 640, "symmetry": "B2g", "relative_intensity": null, "raman_active": true, "kinetic_energy": "C 70%, N 30%", "motion": "bends CN₂ groups"}, {"frequency_cm-1": 640, "symmetry": "Ag", "relative_intensity": null, "raman_active": true, "kinetic_energy": "C 70%, N 30%", "motion": "bends CN₂ groups"}, {"frequency_cm-1": 641, "symmetry": "B3g", "relative_intensity": null, "raman_active": true, "kinetic_energy": "C 70%, N 30%", "motion": "bends CN₂ groups"}, {"frequency_cm-1": 641, "symmetry": "B1g", "relative_intensity": null, "raman_active": true, "kinetic_energy": "C 70%, N 30%", "motion": "bends CN₂ groups"}, {"frequency_cm-1": 642, "symmetry": "B1u (∥ c)", "relative_intensity": 0, "raman_active": false, "kinetic_energy": "C 70%, N 30%", "motion": "bends CN₂ groups"}, {"frequency_cm-1": 643, "symmetry": "Au", "relative_intensity": null, "raman_active": false, "kinetic_energy": "C 70%, N 30%", "motion": "bends CN₂ groups"}, {"frequency_cm-1": 643, "symmetry": "B3u (∥ a)", "relative_intensity": 0, "raman_active": false, "kinetic_energy": "C 70%, N 30%", "motion": "bends CN₂ groups"}, {"frequency_cm-1": 643, "symmetry": "B2u (∥ b)", "relative_intensity": 0, "raman_active": false, "kinetic_energy": "C 69%, N 31%", "motion": "bends CN₂ groups"}, {"frequency_cm-1": 667, "symmetry": "Au", "relative_intensity": null, "raman_active": false, "kinetic_energy": "C 62%, N 38%", "motion": "bends CN₂ groups"}, {"frequency_cm-1": 668, "symmetry": "B2u (∥ b)", "relative_intensity": 0, "raman_active": false, "kinetic_energy": "C 63%, N 37%", "motion": "bends CN₂ groups"}, {"frequency_cm-1": 668, "symmetry": "B3g", "relative_intensity": null, "raman_active": true, "kinetic_energy": "C 62%, N 38%", "motion": "bends CN₂ groups"}, {"frequency_cm-1": 668, "symmetry": "Ag", "relative_intensity": null, "raman_active": true, "kinetic_energy": "C 63%, N 36%", "motion": "bends CN₂ groups"}, {"frequency_cm-1": 668, "symmetry": "B3u (∥ a)", "relative_intensity": 0, "raman_active": false, "kinetic_energy": "C 63%, N 37%", "motion": "bends CN₂ groups"}, {"frequency_cm-1": 668, "symmetry": "B1u (∥ c)", "relative_intensity": 0, "raman_active": false, "kinetic_energy": "C 62%, N 38%", "motion": "bends CN₂ groups"}, {"frequency_cm-1": 668, "symmetry": "B2g", "relative_intensity": null, "raman_active": true, "kinetic_energy": "C 62%, N 38%", "motion": "bends CN₂ groups"}, {"frequency_cm-1": 670, "symmetry": "B1g", "relative_intensity": null, "raman_active": true, "kinetic_energy": "C 63%, N 37%", "motion": "bends CN₂ groups"}, {"frequency_cm-1": 678, "symmetry": "B1u (∥ c)", "relative_intensity": 1, "raman_active": false, "kinetic_energy": "C 62%, N 37%", "motion": "bends CN₂ groups"}, {"frequency_cm-1": 679, "symmetry": "Au", "relative_intensity": null, "raman_active": false, "kinetic_energy": "C 62%, N 38%", "motion": "bends CN₂ groups"}, {"frequency_cm-1": 680, "symmetry": "B2u (∥ b)", "relative_intensity": 2, "raman_active": false, "kinetic_energy": "C 62%, N 38%", "motion": "bends CN₂ groups"}, {"frequency_cm-1": 680, "symmetry": "B2g", "relative_intensity": null, "raman_active": true, "kinetic_energy": "C 63%, N 37%", "motion": "bends CN₂ groups"}, {"frequency_cm-1": 680, "symmetry": "B3u (∥ a)", "relative_intensity": 0, "raman_active": false, "kinetic_energy": "C 61%, N 39%", "motion": "bends CN₂ groups"}, {"frequency_cm-1": 681, "symmetry": "Ag", "relative_intensity": null, "raman_active": true, "kinetic_energy": "C 62%, N 38%", "motion": "bends CN₂ groups"}, {"frequency_cm-1": 683, "symmetry": "B3g", "relative_intensity": null, "raman_active": true, "kinetic_energy": "C 62%, N 38%", "motion": "bends CN₂ groups"}, {"frequency_cm-1": 683, "symmetry": "B1g", "relative_intensity": null, "raman_active": true, "kinetic_energy": "C 61%, N 39%", "motion": "bends CN₂ groups"}, {"frequency_cm-1": 687, "symmetry": "Au", "relative_intensity": null, "raman_active": false, "kinetic_energy": "C 60%, N 39%", "motion": "bends CN₂ groups"}, {"frequency_cm-1": 687, "symmetry": "B2u (∥ b)", "relative_intensity": 0, "raman_active": false, "kinetic_energy": "C 60%, N 39%", "motion": "bends CN₂ groups"}, {"frequency_cm-1": 687, "symmetry": "B1u (∥ c)", "relative_intensity": 0, "raman_active": false, "kinetic_energy": "C 61%, N 39%", "motion": "bends CN₂ groups"}, {"frequency_cm-1": 691, "symmetry": "B3u (∥ a)", "relative_intensity": 0, "raman_active": false, "kinetic_energy": "C 57%, N 42%", "motion": "bends CN₂ groups"}, {"frequency_cm-1": 698, "symmetry": "B3g", "relative_intensity": null, "raman_active": true, "kinetic_energy": "C 59%, N 40%", "motion": "bends CN₂ groups"}, {"frequency_cm-1": 698, "symmetry": "Ag", "relative_intensity": null, "raman_active": true, "kinetic_energy": "C 59%, N 41%", "motion": "bends CN₂ groups"}, {"frequency_cm-1": 699, "symmetry": "B2g", "relative_intensity": null, "raman_active": true, "kinetic_energy": "C 59%, N 41%", "motion": "bends CN₂ groups"}, {"frequency_cm-1": 700, "symmetry": "B1g", "relative_intensity": null, "raman_active": true, "kinetic_energy": "C 58%, N 41%", "motion": "bends CN₂ groups"}, {"frequency_cm-1": 1303, "symmetry": "B1u (∥ c)", "relative_intensity": 0, "raman_active": false, "kinetic_energy": "N 100%", "motion": "stretches C–N symmetrically"}, {"frequency_cm-1": 1304, "symmetry": "Au", "relative_intensity": null, "raman_active": false, "kinetic_energy": "N 100%", "motion": "stretches C–N symmetrically"}, {"frequency_cm-1": 1304, "symmetry": "B3u (∥ a)", "relative_intensity": 0, "raman_active": false, "kinetic_energy": "N 100%", "motion": "stretches C–N symmetrically"}, {"frequency_cm-1": 1304, "symmetry": "B2u (∥ b)", "relative_intensity": 0, "raman_active": false, "kinetic_energy": "N 100%", "motion": "stretches C–N symmetrically"}, {"frequency_cm-1": 1305, "symmetry": "Ag", "relative_intensity": null, "raman_active": true, "kinetic_energy": "N 100%", "motion": "stretches C–N symmetrically"}, {"frequency_cm-1": 1306, "symmetry": "B3g", "relative_intensity": null, "raman_active": true, "kinetic_energy": "N 100%", "motion": "stretches C–N symmetrically"}, {"frequency_cm-1": 1306, "symmetry": "B2g", "relative_intensity": null, "raman_active": true, "kinetic_energy": "N 100%", "motion": "stretches C–N symmetrically"}, {"frequency_cm-1": 1306, "symmetry": "B1g", "relative_intensity": null, "raman_active": true, "kinetic_energy": "N 100%", "motion": "stretches C–N symmetrically"}, {"frequency_cm-1": 1310, "symmetry": "B2u (∥ b)", "relative_intensity": 0, "raman_active": false, "kinetic_energy": "N 100%", "motion": "stretches C–N symmetrically"}, {"frequency_cm-1": 1310, "symmetry": "Au", "relative_intensity": null, "raman_active": false, "kinetic_energy": "N 100%", "motion": "stretches C–N symmetrically"}, {"frequency_cm-1": 1310, "symmetry": "B3u (∥ a)", "relative_intensity": 0, "raman_active": false, "kinetic_energy": "N 100%", "motion": "stretches C–N symmetrically"}, {"frequency_cm-1": 1310, "symmetry": "B1u (∥ c)", "relative_intensity": 0, "raman_active": false, "kinetic_energy": "N 100%", "motion": "stretches C–N symmetrically"}, {"frequency_cm-1": 1311, "symmetry": "B2g", "relative_intensity": null, "raman_active": true, "kinetic_energy": "N 100%", "motion": "stretches C–N symmetrically"}, {"frequency_cm-1": 1311, "symmetry": "B3g", "relative_intensity": null, "raman_active": true, "kinetic_energy": "N 100%", "motion": "stretches C–N symmetrically"}, {"frequency_cm-1": 1312, "symmetry": "B1g", "relative_intensity": null, "raman_active": true, "kinetic_energy": "N 100%", "motion": "stretches C–N symmetrically"}, {"frequency_cm-1": 1313, "symmetry": "Ag", "relative_intensity": null, "raman_active": true, "kinetic_energy": "N 100%", "motion": "stretches C–N symmetrically"}, {"frequency_cm-1": 2023, "symmetry": "B2g", "relative_intensity": null, "raman_active": true, "kinetic_energy": "C 71%, N 29%", "motion": "stretches C–N antisymmetrically"}, {"frequency_cm-1": 2024, "symmetry": "B1g", "relative_intensity": null, "raman_active": true, "kinetic_energy": "C 71%, N 29%", "motion": "stretches C–N antisymmetrically"}, {"frequency_cm-1": 2026, "symmetry": "Ag", "relative_intensity": null, "raman_active": true, "kinetic_energy": "C 71%, N 29%", "motion": "stretches C–N antisymmetrically"}, {"frequency_cm-1": 2032, "symmetry": "B3g", "relative_intensity": null, "raman_active": true, "kinetic_energy": "C 71%, N 29%", "motion": "stretches C–N antisymmetrically"}, {"frequency_cm-1": 2042, "symmetry": "B1u (∥ c)", "relative_intensity": 100, "raman_active": false, "kinetic_energy": "C 72%, N 28%", "motion": "stretches C–N antisymmetrically"}, {"frequency_cm-1": 2044, "symmetry": "B2u (∥ b)", "relative_intensity": 8, "raman_active": false, "kinetic_energy": "C 71%, N 29%", "motion": "stretches C–N antisymmetrically"}, {"frequency_cm-1": 2045, "symmetry": "Au", "relative_intensity": null, "raman_active": false, "kinetic_energy": "C 72%, N 28%", "motion": "stretches C–N antisymmetrically"}, {"frequency_cm-1": 2051, "symmetry": "Ag", "relative_intensity": null, "raman_active": true, "kinetic_energy": "C 71%, N 29%", "motion": "stretches C–N antisymmetrically"}, {"frequency_cm-1": 2058, "symmetry": "B3u (∥ a)", "relative_intensity": 18, "raman_active": false, "kinetic_energy": "C 71%, N 29%", "motion": "stretches C–N antisymmetrically"}, {"frequency_cm-1": 2091, "symmetry": "B3u (∥ a)", "relative_intensity": 41, "raman_active": false, "kinetic_energy": "C 71%, N 29%", "motion": "stretches C–N antisymmetrically"}, {"frequency_cm-1": 2095, "symmetry": "B1g", "relative_intensity": null, "raman_active": true, "kinetic_energy": "C 70%, N 30%", "motion": "stretches C–N antisymmetrically"}, {"frequency_cm-1": 2099, "symmetry": "B2g", "relative_intensity": null, "raman_active": true, "kinetic_energy": "C 70%, N 29%", "motion": "stretches C–N antisymmetrically"}, {"frequency_cm-1": 2103, "symmetry": "B1u (∥ c)", "relative_intensity": 0, "raman_active": false, "kinetic_energy": "C 70%, N 30%", "motion": "stretches C–N antisymmetrically"}, {"frequency_cm-1": 2108, "symmetry": "Au", "relative_intensity": null, "raman_active": false, "kinetic_energy": "C 70%, N 30%", "motion": "stretches C–N antisymmetrically"}, {"frequency_cm-1": 2115, "symmetry": "B2u (∥ b)", "relative_intensity": 19, "raman_active": false, "kinetic_energy": "C 70%, N 30%", "motion": "stretches C–N antisymmetrically"}, {"frequency_cm-1": 2120, "symmetry": "B3g", "relative_intensity": null, "raman_active": true, "kinetic_energy": "C 70%, N 30%", "motion": "stretches C–N antisymmetrically"}]}, "ground_state": {"method": "r²SCAN", "program": "dft", "energy_above_hull_meV_per_atom": 0, "magnetic_order": "none"}, "notes_on_the_results": {"notes": ["The Born charges, as means over directions and each element's atoms, are 2.74 for Ba, 2.04 for Zn, 1.42 for C and −1.91 for N. A line's dipole needn't follow from the mean Born charges, since their principal values run from 1.73 to 2.47 for Zn, from −0.23 to 4.77 for C and from −3.56 to −0.99 for N."]}, "run_times": {"this_property": ["r²SCAN DFPT Γ-point phonons, permittivity and Born charges with their ground state (64 atoms, 12 k-points, further k-points of its own for the field's response): 9 s on one H100 GPU."]}}